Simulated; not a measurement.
{"film": "amorphous Sn–Zn oxide (Sn:Zn = 1:2)", "defect": "one added H", "series": "Added H atoms in amorphous Sn–Zn oxide (Sn:Zn = 1:2), from site to site", "method": "Plane-wave PAW DFT in our DFT code, at the one k-point (¼, ¼, ¼) and at the film's own fixed lattice. r²SCAN found the structures, with the middle of a smooth cutoff at 330 eV in the searches and then at 540 eV. HSE06, DD-PBE0 and HISS are single points at those structures, at 510 eV. DD-PBE0 has 1/ε∞ = 0.269 of exact exchange, by the film's calculated ε∞, and HISS is a double range-separated hybrid. An even number of electrons was relaxed without spin, and then tested for a lower magnetic state in r²SCAN, but in the hybrids only at saddles with a narrow gap. \"HSE06, relaxed\" is no single point, but has each structure converged again in HSE06. At each charge DFT relaxed starting structures about the site, and for a full shell that stayed there a learned potential proposed more. The lowest form at the site was taken, which needn't be the lowest in the cell. Where hops were searched, it then settled, step by step, into any lower minimum that it reaches with its electrons kept, either over less than 0.2 eV or, if that minimum is no hop away, by a way no higher than its lowest hop. Values are for the settled form unless they say otherwise. H was searched throughout one sphere, of radius 3.5 Å about an O, so its forms lie at different places. At +1 it's a hydroxyl. At −1 it was searched as H⁻ on metal, and separately as a hydroxyl beside two electrons that metals trap within 4.2 Å of the H, and a level takes the lower of those in each method unless it says otherwise. That second search mostly began by drawing two metals together as the O between them made way, or by making room for a lone pair on any Sn, Sb or Ge. It had no learned potential, hops or settling, so how fast its form arises is unknown, and charge 0 wasn't started from it. A formation energy has the Fermi level at the conduction edge, counts O from ½O₂ and H from ½H₂ at rest, and has Kumagai and Oba's correction for a charge's images. A level (q/q′) is the Fermi level at which those charges tie. Levels are counted from the same method's conduction edge in the perfect cell, with its atoms at rest, so a negative one is in the gap and a positive one in the band. That edge is at Γ, from a 2×2×2 mesh. Electrons that spread over more than a quarter of the atoms are the band's, and give no value. Atoms' shares and charges, lengths and harmonic wavenumbers are r²SCAN's. A free energy adds the ideal gas and three modes for each atom that comes or goes, and no other change in the film's vibrations or edges. To see whether the glass itself had relaxed, each full shell's form was undone, with any missing O put back in the best of up to 25 holes. A form one hop away wasn't, and may include such a gain. It's the end of one of the lowest few hops, and others may end lower. A metal counts as bonded to O and to H within 2.6 and 2.35 Å for Sn and 2.5 and 2.25 Å for Zn. A bond to O is broken or made if it passes that by 0.15 Å on both sides. Coordinates are in Å from the O, the vacant site, the H or the middle of two H.", "film's_making": "The film is modelled by 6 cubic and periodic cells of 154 atoms, with no surface and no hydrogen of their own. They're fully oxidised (Sn at +4, Zn at +2), so no cation dopes them, and they have no carriers. A learned potential cooled each from a melt, at 30 K/ps from 1,900 to 700 K, at no pressure. Its cations began mixed at random, and cells so small can't show whether they would separate. 1 more of this film's cells was dropped for beginning to crystallise. r²SCAN relaxed the cells to zero pressure, though a cube keeps a shear stress, mostly of 1 to 2 GPa, and aged them: it put a vacancy (neutral, and +2) or a proton at each O, or a hydride beside each metal atom, relaxed, undid that and relaxed again, and kept forms that were over 0.04 eV lower with no O–O or metal–metal bond. A wider search can still find lower ones. A sputtered or ALD film isn't made so, and its structure may differ.", "known_errors": "A random sample of defects was repeated, across some tens of amorphous oxides of In or Sn with various other cations. At the same structures, 34 r²SCAN levels differed in VASP by 0.03 eV, and 70 formation energies by 0.05 (root mean squares; 2 and 4% of the gap). From each method's conduction edge, 136 levels lay on average 0.53 eV higher in r²SCAN than in the RPA with G₀W₀'s edge, and 0.38 higher in HSE06 (20 and 14% of G₀W₀'s gap). DD-PBE0's and HISS's differed from the RPA's by 2 and 4% of it (root mean squares), though their gaps are 19 and 23% wider. None of those was a one-electron level, or that of a hydroxyl's own search. At 16 sites in ten oxides with other cations than In, Ga and Zn, about 50% more starts were added to r²SCAN's search for a hydroxyl at −1. Fourteen kept their energy within 0.05 eV. One came out 0.09 eV higher, and one 0.74 lower, which lowers its level by about a third of r²SCAN's gap. The following tests are of the same methods in amorphous In–Ga–Zn oxides. At 34 sites r²SCAN's search was repeated with twice the effort and another seed. Of their 60 forms, 49 kept their energy within 0.05 eV. Seven came out lower, by up to 0.4 eV (about 30% of r²SCAN's gap), and four higher, by up to 0.75. Forms in five compositions were relaxed again in cells eight times as large, in r²SCAN at the lower cutoff and with no new search. Some bare vacancies then gave their electrons to the band, and fell by 0.4 to 1.5 eV (30% of r²SCAN's gap or more), so the small cell can hold forms that a film wouldn't. They were all three neutral ones whose filled level lay within 0.3 eV of the conduction edge, three of 13 from there to 0.7, and seven of nine at +1 within 0.6, but none of 13 deeper forms. With electrons kept at the defect, 39 levels moved by 0.05 eV (root mean square; 4% of that gap), and 81 formation energies by 0.06, but 20 others, in which more than five atoms move over 0.5 Å, by 0.18 (15%). Those tests were made before the hydroxyl was searched at −1. With about twice the starts its energy stayed within 0.05 eV at 17 of 24 sites, fell at six, by up to 0.3 eV (about 25% of r²SCAN's gap), and rose at one, by 0.4. A site then also starts from the whole cell's other minima, which lowered about one in eight, by a median of 0.3 eV and up to 1.2. Others may be missed by as much. In cells eight times as large, 20 forms with two electrons trapped beside one H were relaxed again too. Five of the nine whose filled level lay over r²SCAN's conduction edge or within 0.3 eV of it gave them to the band, but none of 11 deeper ones. With their electrons kept, their levels moved by 0.05 eV (root mean square; 3% of r²SCAN's gap). With the hydroxyl, 13 r²SCAN levels differed in VASP by 0.02 eV (2% of the gap), and 11 lay on average 0.57 eV over the RPA's, HSE06's 0.36 over, DD-PBE0's 0.04 under and HISS's 0.06 over (19, 12, 1 and 2% of G₀W₀'s gap). The correction for images puts its whole charge at the H, which by a model of two point charges lowers its level by about 0.02 eV.", "lab_check": "Nothing that this method gives for defects in this film has been checked against measurements. Against six measured amorphous oxides with Sn or Mg, HSE06's gaps were on average 31% too narrow, and HISS's and DD-PBE0's 12 and 15% off (root mean squares). What follows is of the same method in oxides of In, Ga and Zn alone. We found no measured thermodynamic level or formation energy of this defect in an amorphous film, so those and their trends with composition are unchecked. r²SCAN and HSE06 make H a shallow donor in crystalline ZnO, In₂O₃ and β-Ga₂O₃, as H or muonium is observed to be, while DD-PBE0 and HISS put its (+1/−1) level 0.3 eV under β-Ga₂O₃'s conduction edge. In dense amorphous InGaZnO₄ each method makes the lowest H⁺ stabler than the lowest H⁻ up to the conduction edge, in all eight cells, and in HSE06 no neutral atom was stable at any of 58 sites, as measured carriers and muons imply. A hydroxyl beside two trapped electrons, which was searched after that check, is stabler than the cell's lowest H⁺ at the edge in one of them in DD-PBE0 and HISS, and in none in r²SCAN or HSE06. With no bar set, H⁻'s filled level there (at the 50 or so sites where it stood out from the valence band) was on average 27% shallower in HSE06 than a measured state that grows with H but may be OH's, and 3 to 6% deeper in HISS and DD-PBE0. Five of hydrogen's harmonic wavenumbers in crystalline ZnO and In₂O₃ were 5.3% from measured ones in r²SCAN (root mean square, with the stretches' anharmonicity taken out), which just misses our bar of 5%. HSE06's gap of amorphous InGaZnO₄ is 21% under measured ones, and DD-PBE0's and HISS's are 8 to 9% over.", "cell": {"atoms": "Sn22 Zn44 O88", "side_Å": 12.43, "film's_density_g/cm³": 5.98}, "site": "cell 3, site 86, an O that was chosen at random, apart from its cell's others", "cell's_gap_eV": {"r²SCAN": 1.36, "HSE06": 2.47, "DD-PBE0": 3.35, "HISS": 3.37, "HSE06, relaxed": 2.56}, "calculated_static_permittivity_in_the_correction": 14.5, "charges": [{"charge": "+1", "starting_structures": "54, of which 5 went to another place or bonding", "hydrogen_is": "a hydroxyl", "hydrogen": [{"nearest_O_Å": 0.998, "next_O_Å": 1.59, "between_those_O_Å": 2.58, "nearest_O's_metals": "Zn at 1.95 Å (5 O), Sn at 2.00 Å (6 O), Zn at 2.31 Å (5 O)", "Bader_charge_e": 0.63}], "from_the_chosen_site_Å": 3.41, "film's_change": {"furthest_move": "O by 0.95 Å", "move_over_0.5_Å": "6 O and 3 Zn", "bonds_broken": "3 Sn–O and 3 Zn–O", "bonds_made": "1 Sn–O and 5 Zn–O"}, "atoms_within_3.5_Å_xyz": "H 0.00 0.00 0.00; O 0.28 -0.53 -0.80; O -0.69 0.74 1.23; Zn -1.05 2.15 0.02; O 0.24 2.06 -1.31; O -0.56 -2.05 1.36; Sn -0.33 -2.42 -0.62; Zn 0.39 0.38 -2.52; Sn -2.25 -0.47 1.20; O 2.38 0.74 0.83; Zn 0.80 0.53 2.53; Zn 2.54 -0.95 -0.51; O -2.42 -1.46 -0.51; Sn 2.23 2.03 -0.75; O 2.37 0.39 -2.10; O 1.70 -2.71 -0.53; O -2.69 1.53 -1.10", "H's_wavenumbers_cm⁻¹": [2994, 1217, 952], "formation_energy_eV": {"r²SCAN": -1.05, "HSE06": -1.01, "DD-PBE0": -0.66, "HISS": -0.82, "HSE06, relaxed": -0.96}, "of_which_the_images'_correction_in_r²SCAN_eV": 0.08}, {"charge": "0", "searched_without": "any start from the hydroxyl beside trapped electrons, which with one electron may be a form too, and the lowest", "starting_structures": "2, of which 1 trapped their charge elsewhere in the film and 1 gave electrons to the conduction band", "no_form": "r²SCAN found none here, and the hybrids weren't tried."}, {"charge": "−1", "searched_as": "H⁻ on metal", "starting_structures": "45, of which 6 went to another place or bonding and 6 gave electrons to the conduction band", "hydrogen_is": "H on metal", "hydrogen": [{"nearest_O_Å": 2.714, "its_metals": "Zn at 1.61 Å (3 O), Zn at 1.97 Å (4 O)", "Bader_charge_e": -0.43}], "from_the_chosen_site_Å": 2.83, "film's_change": {"furthest_move": "O by 1.63 Å", "move_over_0.5_Å": "1 O", "bonds_broken": "1 Zn–O", "bonds_made": "1 Sn–O"}, "atoms_within_3.5_Å_xyz": "H 0.00 0.00 0.00; Zn 1.07 0.59 -1.05; Zn 0.09 -1.38 1.41; Zn -1.23 1.22 1.89; O 1.75 -1.97 0.64; O -1.95 -1.81 0.88; O -2.61 1.06 0.56; O 2.47 0.91 1.37; O -0.70 -0.30 2.88; O 0.11 1.06 -2.86; Zn -1.83 1.16 -2.15; Zn 1.11 -2.66 -1.10; O 1.33 2.62 -1.06; O 2.84 -0.13 -1.50; O -2.63 -0.68 -1.84", "H's_wavenumbers_cm⁻¹": [1570, 717, 506], "highest_filled_Kohn–Sham_level_with_over_8%_on_H,_where_near_or_over_the_valence_edge_eV": {"HISS": -3.25}, "formation_energy_eV": {"r²SCAN": 0.91, "HSE06": 0.86, "DD-PBE0": 0.47, "HISS": 0.52, "HSE06, relaxed": 0.81}, "of_which_the_images'_correction_in_r²SCAN_eV": 0.08, "to_add_for_a_free_energy_eV": {"for its H, against 0.05 bar of H₂": {"100 °C": 0.29, "250 °C": 0.4}}}, {"charge": "−1", "searched_as": "a hydroxyl beside two trapped electrons", "starting_structures": "119, of which 16 went to another place or bonding, 43 gave electrons to the conduction band and 4 trapped their charge elsewhere in the film", "hydrogen_is": "a hydroxyl", "hydrogen": [{"nearest_O_Å": 0.978, "next_O_Å": 1.82, "between_those_O_Å": 2.77, "nearest_O's_metals": "Zn at 1.94 Å (4 O), Zn at 1.98 Å (4 O)", "Bader_charge_e": 0.59}], "trapped_electrons": {"of_the_highest_filled_level": "Sn with 3 O has 33% (and gains 1.06 e)"}, "from_the_chosen_site_Å": 3.03, "film's_change": {"furthest_move": "O by 1.77 Å", "move_over_0.5_Å": "2 O and 1 Zn", "bonds_broken": "2 Sn–O and 2 Zn–O", "bonds_made": "5 Zn–O"}, "atoms_within_3.5_Å_xyz": "H 0.00 0.00 0.00; O 0.86 -0.12 0.44; O -1.29 0.58 -1.15; Zn 1.98 -0.66 -1.10; Zn 1.22 1.53 1.40; O -2.05 -0.87 1.15; Zn -1.84 0.94 1.79; O 0.39 2.86 0.19; Sn -2.63 -0.91 -0.87; Sn -1.38 2.62 -0.92; O 0.92 -0.97 -2.81; O -1.42 -2.47 -1.45; Zn -0.01 0.74 -3.15; O -0.26 1.71 2.75; Zn 1.84 2.67 -1.15; O 2.89 1.04 -1.60", "H's_wavenumbers_cm⁻¹": [3452, 1101, 722], "trapped_electrons'_Kohn–Sham_level_eV": {"r²SCAN": -0.42, "HSE06": -1.08, "DD-PBE0": -1.89, "HISS": -1.62, "HSE06, relaxed": -1.18}, "formation_energy_eV": {"r²SCAN": -0.05, "HSE06": -0.22, "DD-PBE0": -0.59, "HISS": -0.47, "HSE06, relaxed": -0.26}, "of_which_the_images'_correction_in_r²SCAN_eV": 0.08, "relaxed_at_+1,_in_r²SCAN_at_the_lower_cutoff": {"over_the_form_given_at_+1_eV": 0.01, "film's_furthest_atom_from_its_first_place_Å": 1.0}}], "level_(+1/−1)_from_the_conduction_edge_eV": {"r²SCAN": 0.5, "HSE06": 0.4, "DD-PBE0": 0.04, "HISS": 0.17, "HSE06, relaxed": 0.35}, "that_level_with_each_form_at_−1_eV": {"searched as H⁻ on metal": {"r²SCAN": 0.98, "HSE06": 0.93, "DD-PBE0": 0.57, "HISS": 0.67, "HSE06, relaxed": 0.89}, "searched as a hydroxyl beside two trapped electrons": {"r²SCAN": 0.5, "HSE06": 0.4, "DD-PBE0": 0.04, "HISS": 0.17, "HSE06, relaxed": 0.35}}, "stable_charge_at_the_conduction_edge,_before_any_hop": {"r²SCAN": "+1", "HSE06": "+1", "DD-PBE0": "+1", "HISS": "+1", "HSE06, relaxed": "+1"}, "those_methods_agree_on_it": true, "notes": ["At charge +1, the film doesn't go back once the defect is undone, but in r²SCAN stays 0.11 eV over where it began.", "In the first form at −1, the film doesn't go back once the defect is undone, but in r²SCAN stays 0.94 eV over where it began.", "In the second form at −1, the film doesn't go back once the defect is undone, but in r²SCAN stays 0.12 eV over where it began."], "note_on_the_runs": "A run of rough relaxations has up to four, with the time of all and the steps of the longest.", "run_times": ["rough r²SCAN relaxations of a search, in our DFT code, 64 runs (154 to 155 atoms): 77 to 3,745 s each on 4 vCPUs (AMD EPYC, Intel Xeon).", "relaxations with a learned potential, and not DFT, 2 runs (155 atoms): 6 to 7 s each on one shared H100.", "r²SCAN relaxation and single point, in our DFT code, 7 runs (154 to 155 atoms): 145 to 576 s each on 8 vCPUs (AMD EPYC, Intel Xeon).", "single points in HSE06, DD-PBE0, HISS, with the search for lower states, in our DFT code, 4 runs (154 to 155 atoms): 36 to 65 s each on one H100.", "HSE06 relaxation and single point, in our DFT code, 2 runs (155 atoms): 1,007 to 1,400 s each on 16 vCPUs (Intel Xeon).", "r²SCAN force constants by finite differences, in our DFT code, 3 runs (155 atoms): 347 to 562 s each on 8 vCPUs (AMD EPYC, Intel Xeon).", "the molecule H₂ in each method, in our DFT code (2 atoms): 237 s on 8 vCPUs (Intel Xeon).", "HSE06 relaxation and single point, in our DFT code, 2 runs (154 to 155 atoms): 24 to 27 s each on one H100.", "single points in r²SCAN, HSE06, DD-PBE0, HISS, with the search for lower states, in our DFT code (154 atoms): 2,688 s on 32 vCPUs (Intel Xeon).", "single points in HSE06, with the search for lower states, in our DFT code (154 atoms): 1,592 s on 32 vCPUs (Intel Xeon)."]}